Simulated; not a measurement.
{"formula": "La2Rh5InSi2", "space_group": "P4/mbm", "property": "optical response and colour of a metal", "method": {"name": "r²SCAN", "program": "dft", "known_error": "In our tests on 21 metals, its reflectance near 633 nm missed the measured one by 4 percentage points in the median, but by 19 to 28 in copper, TiN and AuAl₂, and in an earlier test by 38 in VN."}, "notes": ["The spectrum is that of independent particles, without local fields or spin–orbit coupling. The free electrons' damping isn't calculated, but taken as 0.1 eV. The transitions between bands are smeared by 0.1 eV, and their lifetimes, which would smooth peaks and dips, are left out.", "A reflectance is a flat surface's at normal incidence, and the colour is that of its mirror reflection in daylight. They and ε are means over polarisations. The film is free-standing and has that mean ε, and the sunlight is AM1.5G. The sphere is far smaller than the wavelength, and a value for a range is a mean over photon energy.", "r²SCAN misplaces the f levels of La, so the transitions from or to them are unreliable.", "The lowest plasmon is taken as the first energy at which ε₁ rises through zero with an ε₂ under 2, or under 5 if that zero is sharp. The strongest peak of energy loss can lie far higher. Over 8 eV ε₁ often grazes zero, so the plasmon can be many eV wide, and another zero could have counted. Its energy hasn't been tested against measurement."], "structure": {"cell": {"a": 10.096, "c": 3.507}, "sites": [["La", "4g", 0.178, 0.678, 0], ["Rh", "2c", 0, 0.5, 0.5], ["Rh", "8j", 0.0689, 0.2243, 0.5], ["In", "2a", 0, 0, 0], ["Si", "4g", 0.3805, 0.8805, 0]], "relaxed_in": "r²SCAN", "starting_structure": "a calculated one from the Alexandria database"}, "values": {"unscreened_plasma_energy_of_free_electrons_eV": 3.55, "least_unscreened_plasma_energy_over_polarisations_eV": 2.15, "polarisation_of_plasmon_and_onset": "along c", "lowest_plasmon_eV": 12.58, "interband_onset_eV": null, "reflectance_percent": {"450 nm": 42, "550 nm": 47, "633 nm": 50, "650 nm": 49}, "permittivity_at_633_nm": {"ε1": 3.6, "ε2": 19}, "interband_ε2": {"0.5 eV": 48, "0.75 eV": 30, "1 eV": 25, "1.25 eV": 21, "1.5 eV": 20, "2 eV": 18, "3 eV": 12, "5 eV": 10}, "colour_CIELAB": {"L*": 74, "a*": 2, "b*": 5, "C*": 6}, "sunlight_absorbed_by_an_opaque_piece_percent": 48, "daylight_through_a_10_nm_film_percent": 29, "width_of_hyperbolic_range_eV": 0.0, "absorption_of_a_small_sphere_in_water_um2_per_um3": {"400 to 700 nm": 15, "700 to 1350 nm": 6.0}, "mean_interband_ε2_from_800_to_2500_nm": 27}, "ground_state": {"method": "r²SCAN", "program": "dft", "energy_above_hull_meV_per_atom": 79, "magnetic_order": "none"}, "notes_on_the_results": {"notes": ["The free electrons' plasma energy is 3.55 eV (2.2 across c and 5.3 along c). The plasmon is given for light polarised along c, where the crystal conducts best. That polarisation's ε₁ first rises through zero at 1.39 eV, but with an ε₂ of 19 that is too damped to count as a plasmon. The lowest zero that is sharp, or has little loss, is the plasmon at 12.58 eV.", "For light polarised along c, the ε₂ of the transitions between bands is already over 1 at 0.3 eV, the lowest energy that is looked at, so no onset is given. A clear window, in which it stays under 1 just above the plasmon, is looked for only where the plasmon lies under 5 eV.", "At 633 nm, depending on the polarisation, it reflects 49% across c and 51% along c, a contrast of 3 points by the unrounded values.", "The absorption of a small sphere of it in water has no strong, clear peak between 0.5 and 5 eV, but rises to 50 μm² per μm³ by 5 eV. The sphere's plasmon needs ε₁ near −3.5 and a small ε₂.", "From 0.63 eV to 1.39 eV, ε₁ is negative for one polarisation and positive for another, and that is the widest of several such stretches. But to count as hyperbolic it has to be larger in size than ε₂ in both, and no such range is 0.05 eV wide. Within that stretch it comes nearest at 1.21 eV, where ε is 5.1 + 23i across c and −4.5 + 20i along c."]}, "run_times": {"this_property": ["r²SCAN single point with independent-particle optics (20 atoms, 162 k-points, 337 bands, k·p interpolation between the k-points): 8.3 min on 4 vCPUs (Intel Xeon)."]}}